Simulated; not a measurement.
{"step": "MoF* + H* → Mo* + HF*", "face": "Mo₅Si₃(110)", "about": "Part of a network of reactions for the thermal atomic layer deposition of Mo5Si3 on itself. The slab was cut from the crystal at rev-vdW-DF2's lattice (a = 9.661, c = 4.905 Å), and is 6.8 Å thick, with its lowest 39% of atoms held and Si outermost. In rev-vdW-DF2 it had the lowest surface energy of 18 endings of 3 low-index faces that aren't polar, each in its smallest cell, at chemical potentials midway between those of the film's equilibria with its two neighbouring solids. In rev-vdW-DF2's tests of this slab with Cl, CO and an adatom, a finer k-mesh than the energies' moved an energy of adsorption by up to 0.01 eV (0.7%), a wider cell (where the site was the same) by 0.010 eV (0.5%), and more held layers by 0.11 eV (5.8%), where the percentages are of those energies' mean size.", "method": "Plane-wave PAW DFT in our DFT code. rev-vdW-DF2 made the structures and vibrations, from starts that learned potentials proposed, and r²SCAN+rVV10, optB88-vdW and RPBE are single points on those structures. optB88-vdW is close kin to rev-vdW-DF2, so their agreement shows little, and RPBE has no dispersion, so it binds large fragments too weakly. A star marks what is adsorbed. Each fragment is alone in its cell on a clean face, where a film that grows is crowded and rough. Energies are electronic, with no zero-point energy unless they say so. The slab is Mo30Si24, with its lowest 21 atoms held, in a cell of 1.01 nm² by 22.5 Å, with a dipole correction. Its k-mesh is 2×2 shifted for structures and 3×3 for energies, which are extrapolated from a Gaussian smearing of 0.2 eV. Each energy had a search for lower electronic states. rev-vdW-DF2's also tested for a magnet, and the other methods have spin only where it found one. Wavenumbers are with the slab held still, so by the reduced mass the stretch of a bond to one of its atoms is too low, by up to about half where that atom is much the lighter. Reactants and products are each at their lowest found, and apart, from runs that aren't among those timed here. Atoms count as bonded within 1.22 times the sum of their covalent radii plus 0.1 Å, and hollows of different stacking aren't told apart.", "search": "The learned potential PET-MAD began 18 scans and 40 guesses with the bonds half made, and refined the lowest, which it also tried at 24 other places. Another learned potential climbed from 32 copies of the lowest tops. DFT tried 1 of the lowest paths, and a lower one may exist. Moves between sites and conformers are taken to be faster than the step. One calculator jumped between all these structures, which is the likely cause of any warning on its trajectory's energy.", "known_errors": ["Against 15 barriers of small molecules on Ru, Rh, Ir and NiAl, derived from measurements (three are those of functionals that match molecular beams, one of them RPBE), the mean absolute error was 0.41 eV (46% of the mean size) in rev-vdW-DF2, 0.50 (55%) in r²SCAN+rVV10, 0.35 (39%) in optB88-vdW and 0.16 (18%) in RPBE. On average rev-vdW-DF2 put the 7 from the gas 0.56 eV (77%) too low, the 5 splittings on the surface 0.29 eV (31%) too low and the 3 recombinations 0.28 eV (22%) too high. In rev-vdW-DF2, 29 differences between them of over 0.2 eV (0.87 on average) were 58% off, and 86% had the right sign. So rev-vdW-DF2 missed our pass mark (0.2 eV and 25%, with differences under 50% off and 85% right in sign). RPBE met it. Trends between faces are barely tested. No measured case had a halogen, a precursor or a large ligand, or was on Mo or a silicide.", "In all 26 whole reactions that were checked against tabulated enthalpies (of metal halides, carbonyls and RuO₄), all four methods put the way from the gaseous precursor to the film too far uphill, by a mean 1.6 to 1.9 eV a molecule (47% to 57% of the mean size). Their spread doesn't show this error, and how it's shared among the steps is unknown.", "A random 162 steps were searched again on PET-MAD alone, about three times as hard and from another seed. In rev-vdW-DF2 its top was over 0.1 eV lower (about 14% of a typical barrier) in 24, and that much higher in 11. Only 10 of the lower ones were converged saddles that lead to the products, and those were at most 0.5 eV lower.", "As a test of the program alone, VASP made r²SCAN+rVV10 single points on the same structures for 1099 steps of smaller fragments without spin. Its barriers differed from our DFT code's by a mean 0.004 eV (0.6% of their mean size), and by at most 0.03."], "outcome": "The top is a saddle that was converged on DFT's forces, with a negative curvature along its mode. DFT relaxations from its two sides gave the structures before and after it. Those could stop at 0.05 eV/Å, so either may be a shelf and no true minimum. It's the highest point of a path of several stages, not all of which DFT followed. The saddle's mode hardly changes the reacting Mo–F or F–H distance, so it's mainly another motion, such as a turn, a slide or an approach to the slab.", "top_above_the_reactants_eV": {"rev-vdW-DF2": 2.34, "r²SCAN+rVV10": 2.48, "optB88-vdW": 2.38, "RPBE": 2.21, "range": "0.27 eV, 11% of their mean size (0.14 eV without RPBE)"}, "reaction_energy_eV": {"rev-vdW-DF2": 2.32, "r²SCAN+rVV10": 2.49, "optB88-vdW": 2.36, "RPBE": 2.21, "range": "0.28 eV, 12% of their mean size (0.17 eV without RPBE)", "signs": "agree"}, "rates": {"about": "By transition-state theory, at kT/h over the highest in free energy of the top and the two sides, with no tunnelling, diffusion or count of equivalent paths. Where two fragments meet, a constant is per site, and is to be multiplied by both coverages. The adsorbate's atoms vibrate harmonically on a rigid slab, with imaginary modes and those under 50 cm⁻¹ raised to that, which understates the entropy of what is loosely bound.", "°C": [200, 300, 400], "forward": {"rev-vdW-DF2_zero_point_change_to_the_top_eV": 0.02, "rev-vdW-DF2_prefactor_over_the_top_at_300_°C_per_s": "1.9e+14", "log10_rate_constant_per_s": {"rev-vdW-DF2": [-11.1, -6.5, -3.3], "r²SCAN+rVV10": [-12.5, -7.7, -4.4], "optB88-vdW": [-11.5, -6.9, -3.6], "RPBE": [-9.6, -5.3, -2.3], "range": [2.9, 2.4, 2.1], "range_without_RPBE": [1.4, 1.2, 1.1]}}, "backward": {"rev-vdW-DF2_zero_point_change_to_the_top_eV": -0.01, "rev-vdW-DF2_prefactor_over_the_top_at_300_°C_per_s": "7.0e+12", "log10_rate_constant_per_s": {"rev-vdW-DF2": [12.7, 12.8, 12.8], "r²SCAN+rVV10": [13.0, 13.0, 13.0], "optB88-vdW": [12.8, 12.8, 12.8], "RPBE": [12.9, 12.9, 12.9], "range": [0.3, 0.2, 0.2], "range_without_RPBE": [0.3, 0.2, 0.2]}}}, "in_rev-vdW-DF2": {"apart": {"MoF*": "Mo to 3 Mo and 3 Si", "H*": "H to 2 Mo", "Mo*": "Mo to 3 Mo and 3 Si", "HF*": "no bond to the slab"}, "along_the_path": {"before": {"eV_against_the_top_on_the_structures_mesh": -0.63, "parting_Mo1–F2_Å": 2.25, "forming_F2–H3_Å": 1.03, "bonded": "Mo to 3 Mo and 3 Si"}, "top": {"eV_against_the_top_on_the_structures_mesh": 0.0, "parting_Mo1–F2_Å": 5.33, "forming_F2–H3_Å": 0.94, "bonded": "Mo to 3 Mo and 3 Si"}, "after": {"eV_against_the_top_on_the_structures_mesh": -0.07, "parting_Mo1–F2_Å": 5.4, "forming_F2–H3_Å": 0.95, "bonded": "Mo to 3 Mo and 3 Si"}}, "at_the_top": {"bonds_to_the_slab_Å": {"Mo1–Si(s)": [2.36, 2.41, 2.41], "Mo1–Mo(s)": [2.86, 2.98, 2.99]}, "own_bonds_Å": {"F2–H3": 0.94}, "bader_charge_e": -0.02, "bader_charges_e": {"Mo1": 0.05, "F2": -0.72, "H3": 0.66}, "work_function_eV": {"clean": 4.92, "with_it": 4.98}, "d_band_centre_of_the_bonded_atoms_when_clean_eV": -0.35, "largest_move_of_a_slab_atom_Å": 0.14, "wavenumbers_cm-1": "147i 33 56 79 113 183 206 272 3701", "structure_Å": "Mo1 0.00 0.00 0.69; F2 4.77 1.51 2.51; H3 5.03 1.81 1.65; Mo(s) 0.60 0.65 -2.02; Si(s) -1.11 -1.21 -1.00; Mo(s) -1.95 1.50 -0.98; Mo(s) 1.65 -1.84 -0.99; Si(s) 2.25 0.59 0.09; Si(s) 0.43 2.29 0.09"}}, "run_times": ["a search for a fragment's poses with the learned potential PET-MAD (56 atoms): 116 s on 16 vCPUs (Intel Xeon).", "a search for a step's saddles with the learned potential PET-MAD (57 atoms): 1,914 s on 16 vCPUs (AMD EPYC).", "rev-vdW-DF2 search for a saddle and its ends in our DFT code, with the learned potential PET-MAD choosing the steps (57 atoms): 603 s on 16 vCPUs (Intel Xeon).", "rev-vdW-DF2 relaxation of a slab in our DFT code (54 atoms): 20 s on 16 vCPUs (AMD EPYC).", "rev-vdW-DF2 single point on a slab in our DFT code, with a search for lower electronic states, 3 runs (54 to 57 atoms): 14 to 316 s each on 16 vCPUs (AMD EPYC, Intel Xeon).", "r²SCAN+rVV10 single point on a slab in our DFT code, with a search for lower electronic states, 2 runs (54 to 57 atoms): 75 to 105 s each on 16 vCPUs (AMD EPYC, Intel Xeon).", "optB88-vdW single point on a slab in our DFT code, with a search for lower electronic states, 2 runs (54 to 57 atoms): 19 to 87 s each on 16 vCPUs (AMD EPYC, Intel Xeon).", "RPBE single point on a slab in our DFT code, with a search for lower electronic states, 2 runs (54 to 57 atoms): 16 to 36 s each on 16 vCPUs (AMD EPYC, Intel Xeon).", "searches for saddles and their ends with a learned potential, and not DFT (57 atoms): 45 s on one shared H100.", "rev-vdW-DF2 force constants of an adsorbate by finite differences in our DFT code (57 atoms): 712 s on 16 vCPUs (Intel Xeon)."]}